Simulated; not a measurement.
{"formula": "C14H30N8O4Pt", "space_group": "P-1", "property": "Bader charges", "method": {"name": "r²SCAN+rVV10, with Bader's analysis of the density", "program": "our DFT code", "known_error": "In our tests on over 100 crystals, our DFT code's and VASP's mean charges of an element differed by 0.01 e in the median, and by about 0.3 e at most, in perchlorates, where our DFT code's match a calculation with all the electrons."}, "notes": ["Sites are numbered by element in the order of the structure's list, and are given only where an element's atoms differ by 0.05 e or more.", "A Bader charge is not an oxidation state: in a salt it's usually smaller, and in an alloy it also counts how the atoms share the space.", "Our own script averages the atoms' charges, and gives any maximum of the density on a bond between two like atoms of a non-metal or metalloid to those atoms.", "The values leave out spin–orbit coupling.", "The remaining notes are on the crystal's structure and ground state.", "In a crystal of molecules, the gap in r²SCAN+rVV10 was typically 35 to 45% narrower than by G₀W₀ in our tests."], "structure": {"cell": {"a": 6.872, "b": 7.337, "c": 9.814, "alpha": 109.59, "beta": 99.74, "gamma": 97.18}, "sites": [["Pt", "1a", 0, 0, 0], ["C", "2i", 0.1528, 0.4079, 0.6973], ["C", "2i", 0.157, 0.742, 0.74], ["C", "2i", 0.2356, 0.7232, 0.6103], ["C", "2i", 0.2609, 0.1925, 0.4836], ["C", "2i", 0.2679, 0.5447, 0.5304], ["C", "2i", 0.3707, 0.3094, 0.1022], ["C", "2i", 0.3765, 0.8044, 0.1827], ["O", "2i", 0.1117, 0.2559, 0.7284], ["O", "2i", 0.2965, 0.7525, 0.2917], ["N", "2i", 0.1188, 0.9124, 0.8204], ["N", "2i", 0.1184, 0.582, 0.7784], ["N", "2i", 0.1539, 0.2777, 0.0371], ["N", "2i", 0.2325, 0.3868, 0.5728], ["H", "2i", 0.0851, 0.3756, 0.1058], ["H", "2i", 0.147, 1.0172, 0.7762], ["H", "2i", 0.1353, 0.2987, 0.9377], ["H", "2i", 0.1272, 0.0822, 0.4639], ["H", "2i", 0.1536, 0.7587, 0.2762], ["H", "2i", 0.2641, 0.8462, 0.5743], ["H", "2i", 0.2831, 0.1958, 0.3773], ["H", "2i", 0.2971, 0.7083, 0.0694], ["H", "2i", 0.3206, 0.5193, 0.4289], ["H", "2i", 0.3698, 0.9569, 0.193], ["H", "2i", 0.3921, 0.1538, 0.539], ["H", "2i", 0.3919, 0.3137, 0.2158], ["H", "2i", 0.4333, 0.1876, 0.0388], ["H", "2i", 0.4512, 0.4478, 0.1031], ["H", "2i", 0.4658, 0.2101, 0.8009]], "relaxed_in": "r²SCAN+rVV10", "starting_structure": "a measured one from the Crystallography Open Database"}, "values": {"mean_charges_e": {"Pt": 0.76, "C": 0.66, "O": -1.24, "N": -1.25, "H": 0.17}, "charges_of_unlike_sites_e": {"C1": 1.9, "C2": 1.16, "C3": 0.01, "C4": 0.33, "C5": 0.4, "C6": 0.31, "C7": 0.49, "O1": -1.29, "O2": -1.18, "N1": -1.25, "N2": -1.33, "N3": -1.1, "N4": -1.31, "H1": 0.47, "H2": 0.43, "H3": 0.45, "H4": 0.07, "H5": 0.61, "H6": 0.09, "H7": 0.04, "H8": 0.02, "H9": 0.11, "H10": 0.01, "H11": 0.08, "H12": 0.02, "H13": 0.04, "H14": 0.03, "H15": 0.02}, "mean_basin_volumes_Å3": {"Pt": 21.1, "C": 8.0, "O": 15.5, "N": 12.8, "H": 5.1}}, "ground_state": {"method": "r²SCAN+rVV10", "program": "our DFT code", "energy_above_hull_meV_per_atom": 138, "magnetic_order": "none"}, "notes_on_the_results": {"notes": ["The remaining notes are on the crystal's structure and ground state.", "Its volume ends 6% smaller than in the measured structure from which it began. The calculation leaves out thermal and zero-point expansion."]}, "run_times": {"this_property": ["Our DFT code, r²SCAN+rVV10 single point with Bader charges (57 atoms, 100 k-points): 28 s on 16 vCPUs (AMD EPYC)."]}}